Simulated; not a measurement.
{"film": "amorphous SnO₂", "defect": "an oxygen vacancy", "series": "Oxygen vacancies in amorphous SnO₂, from site to site", "method": "Plane-wave PAW DFT in our DFT code, at the one k-point (¼, ¼, ¼) and at the film's own fixed lattice. r²SCAN found the structures, with the middle of a smooth cutoff at 330 eV in the searches and then at 540 eV. HSE06, DD-PBE0 and HISS are single points at those structures, at 510 eV. DD-PBE0 has 1/ε∞ = 0.259 of exact exchange, by the film's calculated ε∞, and HISS is a double range-separated hybrid. An even number of electrons was relaxed without spin, and then tested for a lower magnetic state in r²SCAN, but in the hybrids only at saddles with a narrow gap. \"HSE06, relaxed\" is no single point, but has each structure converged again in HSE06. At each charge DFT relaxed starting structures about the site, and for a full shell that stayed there a learned potential proposed more. The lowest form at the site was taken, which needn't be the lowest in the cell. Where hops were searched, it then settled, step by step, into any lower minimum that it reaches with its electrons kept, either over less than 0.2 eV or, if that minimum is no hop away, by a way no higher than its lowest hop. Values are for the settled form unless they say otherwise. A vacancy lies at that O site of the perfect film which is left over when all O are matched to those by the least movement, so it can move while trapped electrons stay on some of the same metals. An ionised one often settles at another site, and its main level then includes that move. Annealing, which wasn't done, would let an ionised one find lower sites and the glass close up further about it, and so raise its levels. Where no other start held two electrons, some moved metals or an O by 1 to 3 Å to make room for them, and how fast such a form arises is unknown. A formation energy has the Fermi level at the conduction edge, counts O from ½O₂ and H from ½H₂ at rest, and has Kumagai and Oba's correction for a charge's images. A level (q/q′) is the Fermi level at which those charges tie. Levels are counted from the same method's conduction edge in the perfect cell, with its atoms at rest, so a negative one is in the gap and a positive one in the band. That edge is at Γ, from a 2×2×2 mesh. Electrons that spread over more than a quarter of the atoms are the band's, and give no value. Atoms' shares and charges, lengths and harmonic wavenumbers are r²SCAN's. A free energy adds the ideal gas and three modes for each atom that comes or goes, and no other change in the film's vibrations or edges. To see whether the glass itself had relaxed, each full shell's form was undone, with any missing O put back in the best of up to 25 holes. A form one hop away wasn't, and may include such a gain. It's the end of one of the lowest few hops, and others may end lower. A metal counts as bonded to O and to H within 2.6 and 2.35 Å for Sn. A bond to O is broken or made if it passes that by 0.15 Å on both sides. Coordinates are in Å from the O, the vacant site, the H or the middle of two H.", "film's_making": "The film is modelled by 6 cubic and periodic cells of 156 atoms, with no surface and no hydrogen of their own. They're fully oxidised (Sn at +4), so no cation dopes them, and they have no carriers. A learned potential cooled each from a melt, at 30 K/ps from 1,900 to 700 K, at no pressure. r²SCAN relaxed the cells to zero pressure, though a cube keeps a shear stress, mostly of 1 to 2 GPa, and aged them: it put a vacancy (neutral, and +2) or a proton at each O, or a hydride beside each metal atom, relaxed, undid that and relaxed again, and kept forms that were over 0.04 eV lower with no O–O or metal–metal bond. A wider search can still find lower ones. A sputtered or ALD film isn't made so, and its structure may differ.", "known_errors": "A random sample of defects was repeated, across some tens of amorphous oxides of In or Sn with various other cations. At the same structures, 34 r²SCAN levels differed in VASP by 0.03 eV, and 70 formation energies by 0.05 (root mean squares; 2 and 4% of the gap). From each method's conduction edge, 136 levels lay on average 0.53 eV higher in r²SCAN than in the RPA with G₀W₀'s edge, and 0.38 higher in HSE06 (20 and 14% of G₀W₀'s gap). DD-PBE0's and HISS's differed from the RPA's by 2 and 4% of it (root mean squares), though their gaps are 19 and 23% wider. None of those was a one-electron level, or that of a hydroxyl's own search. The following tests are of the same methods in amorphous In–Ga–Zn oxides, and not in this film. At 34 sites r²SCAN's search was repeated with twice the effort and another seed. Of their 60 forms, 49 kept their energy within 0.05 eV. Seven came out lower, by up to 0.4 eV (about 30% of r²SCAN's gap), and four higher, by up to 0.75. Forms in five compositions were relaxed again in cells eight times as large, in r²SCAN at the lower cutoff and with no new search. Some bare vacancies then gave their electrons to the band, and fell by 0.4 to 1.5 eV (30% of r²SCAN's gap or more), so the small cell can hold forms that a film wouldn't. They were all three neutral ones whose filled level lay within 0.3 eV of the conduction edge, three of 13 from there to 0.7, and seven of nine at +1 within 0.6, but none of 13 deeper forms. With electrons kept at the defect, 39 levels moved by 0.05 eV (root mean square; 4% of that gap), and 81 formation energies by 0.06, but 20 others, in which more than five atoms move over 0.5 Å, by 0.18 (15%). Where the ionised vacancy barely stays at its site, how far it settles depends on the search. ", "lab_check": "Nothing that this method gives for defects in this film has been checked against measurements. Against six measured amorphous oxides with Sn or Mg, HSE06's gaps were on average 31% too narrow, and HISS's and DD-PBE0's 12 and 15% off (root mean squares). What follows is of the same method in oxides of In, Ga and Zn alone. We found no measured thermodynamic level or formation energy of this defect in an amorphous film, so those and their trends with composition are unchecked. In crystalline ZnO, each method makes the vacancy deep, with no stable +1 charge, as is observed. Its filled level's depth there was 32% (1.0 eV) less than its absorption peak's energy in HSE06, which misses our bar of 0.8 eV, and 9 to 11% less in DD-PBE0 and HISS. With no bar set, 53 neutral vacancies' filled levels in amorphous InGaZnO₄ were compared with the mean optical depths of states in two sorts of transistor, which were put down to vacancies only by comparison with DFT. On average HSE06's were 17 and 31% too shallow, DD-PBE0's 36 and 13% too deep, and HISS's within 15%. HSE06's gap of amorphous InGaZnO₄ is 21% under measured ones, and DD-PBE0's and HISS's are 8 to 9% over.", "cell": {"atoms": "Sn52 O104", "side_Å": 12.57, "film's_density_g/cm³": 6.41}, "site": "cell 5, site 96 (Sn3), an O that was chosen at random, apart from its cell's others", "that_O_in_the_perfect_film": {"its_metals_(and_how_many_O_each_has)": "Sn at 1.96 Å (5 O), Sn at 2.01 Å (5 O), Sn at 2.28 Å (7 O)", "Bader_charge_e": -1.26, "electron's_potential_energy_over_the_mean_at_O_eV": 0.14, "atoms_within_3.5_Å_xyz": "O 0.00 0.00 0.00; Sn -0.96 -1.07 1.34; Sn -0.92 0.34 -1.76; Sn 2.16 -0.32 0.64; O 1.81 1.61 -0.48; O 0.90 -1.68 1.66; O -1.94 -1.30 -1.32; O -1.89 1.92 -0.95; O 1.66 0.91 2.17; O 2.38 -1.15 -1.15; O -0.28 2.61 1.54; O 0.34 1.37 -2.95; O -2.80 -0.27 1.70; O 0.38 -3.21 -0.86; O -0.85 -0.43 3.33; O -1.65 -2.91 0.92"}, "cell's_gap_eV": {"r²SCAN": 1.01, "HSE06": 2.04, "DD-PBE0": 2.82, "HISS": 3.04, "HSE06, relaxed": 2.14}, "calculated_static_permittivity_in_the_correction": 13.4, "charges": [{"charge": "+2", "starting_structures": "30, of which 3 went to another place or bonding", "has_settled_at_another_O_site": {"its_metals_(and_how_many_O_each_has)": "Sn at 1.97 Å (5 O), Sn at 2.02 Å (6 O)", "Bader_charge_e": -1.26, "electron's_potential_energy_over_the_mean_at_O_eV": 0.53}, "from_the_chosen_site_Å": 2.68, "film's_change": {"furthest_move": "O by 1.44 Å", "move_over_0.5_Å": "5 O and 3 Sn", "bonds_broken": "3 Sn–O", "bonds_made": "6 Sn–O"}, "atoms_within_3.5_Å_xyz": "O 1.09 0.65 0.69; Sn 0.50 -2.04 0.32; Sn 1.42 2.23 -0.44; O -1.54 -2.19 -0.36; O 0.39 -1.40 2.29; O -2.62 0.04 1.07; O -1.89 0.43 -2.13; O 0.63 -2.34 -1.84; Sn 1.29 0.56 2.72; O -0.02 2.45 -1.95; O 2.41 -2.02 0.52; Sn -3.23 0.60 -0.72; O -0.66 1.19 3.07; O 0.06 3.40 0.40; Sn -2.23 1.79 1.96; O -2.50 2.43 0.03; O 2.71 -0.59 -2.11", "formation_energy_eV": {"r²SCAN": 1.06, "HSE06": 1.11, "DD-PBE0": 1.82, "HISS": 2.2, "HSE06, relaxed": 1.26}, "of_which_the_images'_correction_in_r²SCAN_eV": 0.28, "a_lower_form_one_hop_away": {"hop": "the vacancy moves", "barrier_in_r²SCAN_eV": 0.63, "formation_energy_eV": {"r²SCAN": 0.93, "HSE06": 1.07, "DD-PBE0": 1.78, "HISS": 2.22, "HSE06, relaxed": 1.23}}, "formation_energy_at_the_chosen_site,_before_it_settles_eV": {"r²SCAN": 1.24, "HSE06": 1.28, "DD-PBE0": 1.98, "HISS": 2.35, "HSE06, relaxed": 1.39}}, {"charge": "+1", "starting_structures": "4, of which 4 gave electrons to the conduction band", "no_form": "r²SCAN found none here, and the hybrids weren't tried."}, {"charge": "0", "starting_structures": "33, of which 17 gave electrons to the conduction band", "trapped_electrons": {"of_the_highest_filled_level": "Sn with 4 O has 15% (and gains 0.58 e), Sn with 5 O has 12% (and gains 0.43 e)", "closest_of_those_metals": "Sn–Sn at 2.90 Å, against 3.40 in the perfect film"}, "film's_change": {"furthest_move": "Sn by 0.83 Å", "move_over_0.5_Å": "1 Sn and 1 O", "bonds_broken": "1 Sn–O", "bonds_made": "3 Sn–O"}, "atoms_within_3.5_Å_xyz": "Sn -0.35 0.63 -1.19; Sn -0.94 -0.96 1.16; O -1.49 -1.20 -1.00; O 1.49 1.61 -0.61; O 0.96 -1.64 1.53; Sn 2.53 -0.42 0.88; O 2.32 -1.12 -1.03; O 1.64 0.91 2.09; O -0.34 2.46 1.42; O -1.84 1.98 -1.00; O 0.22 1.44 -2.97; O -2.83 -0.31 1.72; O -0.84 -0.48 3.28; O -1.57 -2.90 0.98; O 0.43 -3.35 -0.82; Sn 1.57 2.91 1.10", "trapped_electrons'_Kohn–Sham_level_eV": {"r²SCAN": -0.16, "HSE06": -0.58, "DD-PBE0": -1.28, "HISS": -1.0, "HSE06, relaxed": -0.86}, "formation_energy_eV": {"r²SCAN": 2.42, "HSE06": 2.27, "DD-PBE0": 2.32, "HISS": 2.81, "HSE06, relaxed": 2.27}}], "level_(+2/0)_from_the_conduction_edge_eV": {"r²SCAN": 0.68, "HSE06": 0.58, "DD-PBE0": 0.25, "HISS": 0.3, "HSE06, relaxed": 0.5}, "that_level_with_the_lower_forms_one_hop_away_eV": {"r²SCAN": 0.74, "HSE06": 0.6, "DD-PBE0": 0.27, "HISS": 0.3, "HSE06, relaxed": 0.52}, "stable_charge_at_the_conduction_edge,_before_any_hop": {"r²SCAN": "+2", "HSE06": "+2", "DD-PBE0": "+2", "HISS": "+2", "HSE06, relaxed": "+2"}, "those_methods_agree_on_it": true, "levels_with_every_charge_at_the_chosen_site_eV": {"(+2/0)": {"r²SCAN": 0.59, "HSE06": 0.49, "DD-PBE0": 0.17, "HISS": 0.23, "HSE06, relaxed": 0.44}}, "notes": ["At charge 0, in r²SCAN, the highest filled level lies over the conduction edge or within 0.3 eV of it, so in a larger cell the band may take its electrons.", "At charge 0, r²SCAN's search found a way under 0.2 eV high on which it gives electrons to the conduction band."], "note_on_the_runs": "A run of rough relaxations has up to four, with the time of all and the steps of the longest.", "run_times": ["rough r²SCAN relaxations of a search, in our DFT code, 31 runs (155 to 156 atoms): 70 to 1,137 s each on 4 vCPUs (AMD EPYC, Intel Xeon).", "relaxations with a learned potential, and not DFT, 2 runs (155 atoms): 6 to 7 s each on one shared H100.", "r²SCAN relaxation and single point, in our DFT code, 4 runs (155 to 156 atoms): 217 to 733 s each on 8 vCPUs (Intel Xeon).", "single points in HSE06, DD-PBE0, HISS, with the search for lower states, in our DFT code, 3 runs (155 to 156 atoms): 34 to 55 s each on one H100.", "HSE06 relaxation and single point, in our DFT code, 2 runs (155 to 156 atoms): 21 to 22 s each on one H100.", "single points in HSE06, DD-PBE0, HISS, with the search for lower states, in our DFT code (155 atoms): 642 s on 16 vCPUs (AMD EPYC).", "HSE06 relaxation and single point, in our DFT code, 2 runs (155 atoms): 539 to 811 s each on 16 vCPUs (AMD EPYC, Intel Xeon).", "the molecule O₂ in each method, in our DFT code (2 atoms): 82 s on one H200.", "r²SCAN force constants by finite differences, in our DFT code (156 atoms): 250 s on 8 vCPUs (Intel Xeon).", "single points in r²SCAN, HSE06, DD-PBE0, HISS, with the search for lower states, in our DFT code (156 atoms): 104 s on one H100.", "single points in HSE06, with the search for lower states, in our DFT code (156 atoms): 41 s on one H100."]}